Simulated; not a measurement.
{"formula": "Sr3Fe2GeO9", "space_group": "P-3m1", "property": "magnetocrystalline anisotropy and orbital moments", "method": {"name": "r²SCAN with spin–orbit coupling, by second variation with a local stand-in for r²SCAN's exchange–correlation kernel in the spins' response", "program": "dft", "known_error": "On 20 ferromagnetic metals in our tests, given their measured structures and orders, it had the measured easy direction for 15 and the anisotropy constant within a factor of two for 10, but another order can reverse its sign."}, "notes": ["These values belong to the calculated collinear order, which may well not be the real one, and another order would have others.", "The finest k-mesh has 2,304 points, with 101 empty bands and a smearing of 0.1 eV.", "An element's sites are numbered as they come in the structure.", "The remaining notes are on the crystal's structure and ground state.", "r²SCAN+U can choose the wrong magnetic order, or give one to a crystal that really has none."], "caution": "The crystal's structure or ground state is in some doubt; see the notes after the results.", "structure": {"cell": {"a": 5.436, "c": 6.646}, "sites": [["Sr", "1a", 0, 0, 0], ["Sr", "2d", "1/3", "2/3", 0.3337], ["Fe", "2d", "1/3", "2/3", 0.8305], ["Ge", "1b", 0, 0, 0.5], ["O", "3e", 0.5, 0, 0], ["O", "6i", 0.1643, 0.8357, 0.6641]], "relaxed_in": "r²SCAN+U (U = 2.5 eV on Fe)", "starting_structure": "a calculated one from the Alexandria database"}, "values": {"anisotropy_constant_MJ_per_m3": null}, "ground_state": {"method": "r²SCAN+U", "program": "dft", "energy_above_hull_meV_per_atom": 34, "magnetic_order": "ferromagnetic"}, "notes_on_the_results": {"notes": ["None of the figures below is given as a value, since it is an oxide or a halide that comes out as a metal, which is often false and then spoils the anisotropy.", "Spin–orbit coupling is added to the collinear state by second variation. In r²SCAN the spin moments within atomic spheres are Fe 3.26, O1 0.06, O2 0.10 μB. This calculation leaves out the U, so its moments and gap differ from the ground state's. The net spin moment gives μ₀M = 0.55 T.", "The spins come out lying in the plane at right angles to c. Along c they cost 0.0028 meV per magnetic atom more, so K = −0.0053 MJ/m³, to within about 0.0007 from the k-points and their smearing.", "Orbital moments within atomic spheres, in second variation, with the spins along c and then along a, and positive where parallel to the atom's spin: Fe 0.007 and 0.007 μB.", "The remaining notes are on the crystal's structure and ground state.", "The crystal comes out as a metal with its U, which suits insulators: a U favours moments, and an order of charges or orbitals that would open a gap can be missed."]}, "run_times": {"this_property": ["r²SCAN single point with force-theorem magnetic anisotropy, 2 runs (15 atoms, 288 k-points, spin-polarised): 37 s and 85 s (2,304-point k-mesh for the non-self-consistent bands) on 16 vCPUs (AMD EPYC).", "pymatgen, Ewald sums of magnetic dipoles: 1 s on 4 vCPUs (Intel Xeon).", "Together these used 33 vCPU-minutes."]}}